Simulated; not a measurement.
{"formula": "La2RhIrGa4", "space_group": "Amm2", "property": "optical response and colour of a metal", "method": {"name": "r²SCAN", "program": "dft", "known_error": "In our tests on 21 metals, its reflectance near 633 nm missed the measured one by 4 percentage points in the median, but by 19 to 28 in copper, TiN and AuAl₂, and in an earlier test by 38 in VN."}, "notes": ["The spectrum is that of independent particles, without local fields or spin–orbit coupling. The free electrons' damping isn't calculated, but taken as 0.1 eV. The transitions between bands are smeared by 0.1 eV, and their lifetimes, which would smooth peaks and dips, are left out.", "A reflectance is a flat surface's at normal incidence, and the colour is that of its mirror reflection in daylight. They and ε are means over polarisations. The film is free-standing and has that mean ε, and the sunlight is AM1.5G. The sphere is far smaller than the wavelength, and a value for a range is a mean over photon energy.", "r²SCAN misplaces the f levels of La, so the transitions from or to them are unreliable.", "The lowest plasmon is taken as the first energy at which ε₁ rises through zero with an ε₂ under 2, or under 5 if that zero is sharp. The strongest peak of energy loss can lie far higher. Over 8 eV ε₁ often grazes zero, so the plasmon can be many eV wide, and another zero could have counted. Its energy hasn't been tested against measurement."], "structure": {"cell": {"a": 7.283, "b": 4.229, "c": 10.521}, "sites": [["La", "2a", 0, 0, 0], ["La", "2b", 0.5, 0, 0.1254], ["Rh", "2a", 0, 0, 0.271], ["Ir", "2b", 0.5, 0, 0.8496], ["Ga", "4c", 0.1944, 0, 0.7217], ["Ga", "4c", 0.3043, 0, 0.4016]], "relaxed_in": "r²SCAN", "starting_structure": "a calculated one from the Open Quantum Materials Database"}, "values": {"unscreened_plasma_energy_of_free_electrons_eV": 3.74, "least_unscreened_plasma_energy_over_polarisations_eV": 3.47, "polarisation_of_plasmon_and_onset": "along b", "lowest_plasmon_eV": 13.8, "interband_onset_eV": null, "reflectance_percent": {"450 nm": 49, "550 nm": 53, "633 nm": 55, "650 nm": 55}, "permittivity_at_633_nm": {"ε1": -1.1, "ε2": 21}, "interband_ε2": {"0.5 eV": 61, "0.75 eV": 34, "1 eV": 28, "1.25 eV": 26, "1.5 eV": 25, "2 eV": 20, "3 eV": 14, "5 eV": 8.0}, "plasmonic_quality_−ε1/ε2_at_633_nm": 0.05, "colour_CIELAB": {"L*": 78, "a*": 1, "b*": 4, "C*": 4}, "sunlight_absorbed_by_an_opaque_piece_percent": 43, "daylight_through_a_10_nm_film_percent": 25, "width_of_hyperbolic_range_eV": 0.0, "absorption_of_a_small_sphere_in_water_um2_per_um3": {"400 to 700 nm": 16, "700 to 1350 nm": 5.5}, "mean_interband_ε2_from_800_to_2500_nm": 31}, "ground_state": {"method": "r²SCAN", "program": "dft", "energy_above_hull_meV_per_atom": 52, "magnetic_order": "none"}, "notes_on_the_results": {"notes": ["The free electrons' plasma energy is 3.74 eV (3.8 along a, 3.9 along b and 3.5 along c). The plasmon is given for light polarised along b, where the crystal conducts best. That polarisation's ε₁ first rises through zero at 1.13 eV, but with an ε₂ of 27 that is too damped to count as a plasmon. The lowest zero that is sharp, or has little loss, is the plasmon at 13.80 eV.", "For light polarised along b, the ε₂ of the transitions between bands is already over 1 at 0.3 eV, the lowest energy that is looked at, so no onset is given. A clear window, in which it stays under 1 just above the plasmon, is looked for only where the plasmon lies under 5 eV.", "At 633 nm, by axis, ε is −0.08 + 18i along a, −4.5 + 22i along b and 1.3 + 22i along c. Depending on the polarisation, it reflects 52% along a, 59% along b and 54% along c, a contrast of 7 points.", "The absorption of a small sphere of it in water has no strong, clear peak between 0.5 and 5 eV, but rises to 59 μm² per μm³ by 5 eV. The sphere's plasmon needs ε₁ near −3.5 and a small ε₂.", "From 1.60 eV to 3.86 eV, ε₁ is negative for one polarisation and positive for another, and that is the widest of several such stretches. But to count as hyperbolic it has to be larger in size than ε₂ in both, and no such range is 0.05 eV wide. Within that stretch it comes nearest at 2.68 eV, where ε is 3.4 + 12i along a, −3.3 + 11i along b and −2.1 + 21i along c."]}, "run_times": {"this_property": ["r²SCAN single point with independent-particle optics (8 atoms, 400 k-points, 200-point k-mesh for the optics, 137 bands, k·p interpolation between the k-points): 2.6 min on 4 vCPUs (AMD EPYC)."]}}